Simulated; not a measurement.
{"fragment": "SiF", "formula": "SiF", "face": "NbSi₂(10-12)", "about": "Part of a network of reactions for the thermal atomic layer deposition of NbSi2 on itself. The slab was cut from the crystal at rev-vdW-DF2's lattice (a = 4.810, c = 6.607 Å), and is 7.6 Å thick, with its lowest 52% of atoms held and Si outermost. In rev-vdW-DF2 it had the lowest surface energy, by only 1 to 3%, of 24 endings of 6 low-index faces that aren't polar, each in its smallest cell, at chemical potentials midway between those of the film's equilibria with its two neighbouring solids. In rev-vdW-DF2's tests of this slab with Cl, CO and an adatom, a finer k-mesh than the energies' moved an energy of adsorption by up to 0.006 eV (0.5%), a wider cell (where the site was the same) by 0.01 eV (1.0%), and more held layers by 0.03 eV (2.5%), where the percentages are of those energies' mean size.", "method": "Plane-wave PAW DFT. rev-vdW-DF2 made the structures and vibrations, from starts that learned potentials proposed, and r²SCAN+rVV10, optB88-vdW and RPBE are single points on those structures. optB88-vdW is close kin to rev-vdW-DF2, so their agreement shows little, and RPBE has no dispersion, so it binds large fragments too weakly. A star marks what is adsorbed. Each fragment is alone in its cell on a clean face, where a film that grows is crowded and rough. Energies are electronic, with no zero-point energy unless they say so. The slab is Nb27Si60, with its lowest 45 atoms held, in a cell of 1.53 nm² by 22.5 Å, with a dipole correction. Its k-mesh is 2×2 shifted for structures and 3×3 shifted for energies, which are extrapolated from a Gaussian smearing of 0.2 eV. Each energy had a search for lower electronic states. rev-vdW-DF2's also tested for a magnet, and the other methods have spin only where it found one. Free molecules and solids were relaxed in rev-vdW-DF2 too, in cells and meshes of their own, and each method has one cutoff for them and the slab. Atoms count as bonded within 1.22 times the sum of their covalent radii plus 0.1 Å, and hollows of different stacking aren't told apart. Wavenumbers are with the slab held still, so by the reduced mass the stretch of a bond to one of its atoms is too low, by up to about half where that atom is much the lighter.", "search": "The learned potential PET-MAD relaxed 40 starts, which were made by docking it at random sites. It then tried 16 changes to the lowest. Another learned potential relaxed 48 more starts. DFT relaxed 2 of the proposed structures.", "known_errors": ["Against 9 binding energies of H, O and small molecules on Ru, Rh and Ir, derived from measurements, the mean absolute error was 0.33 eV (29% of the mean size) in rev-vdW-DF2, 0.49 (43%) in r²SCAN+rVV10, 0.33 (29%) in optB88-vdW and 0.29 (25%) in RPBE. In rev-vdW-DF2, all of them were too strong. RPBE's error is mostly that of NH₃ and two alkanes, which it binds too weakly or not at all. In rev-vdW-DF2, 7 differences between them of over 0.2 eV (0.61 on average) were 25% off, and 100% had the right sign. So rev-vdW-DF2 missed our pass mark (0.2 eV and 25%, with differences under 50% off and 85% right in sign). Trends between faces are barely tested. No measured case had a halogen, a precursor or a large ligand, or was on Mo or a compound.", "A random 75 early fragments were searched again, about three times as hard and from another seed. In rev-vdW-DF2 that found a state over 0.1 eV lower (3% of a mean formation energy) in 6 of them, by at most 0.8 eV. The larger ones among them had had about 50 to 65 starts on PET-MAD, where later ones have 112."], "first_starts_that_became_something_else_on_PET-MAD": {"F* + Si*": 5}, "formation_energy_eV": {"reaction": "HF(g) + SiH4(g) → SiF* + 2.5 H2(g)", "rev-vdW-DF2": -1.89, "r²SCAN+rVV10": -1.92, "optB88-vdW": -1.78, "RPBE": -1.48, "range": "0.44 eV, 25% of their mean size (0.14 eV without RPBE)", "signs": "agree"}, "in_rev-vdW-DF2": {"bonded": "Si to 2 Nb and 3 Si", "bonds_to_the_slab_Å": {"Si2–Si(s)": [2.4, 2.48, 2.9], "Si2–Nb(s)": [2.67, 2.74]}, "own_bonds_Å": {"F1–Si2": 1.62}, "bader_charge_e": -0.22, "bader_charges_e": {"F1": -0.86, "Si2": 0.64}, "work_function_eV": {"clean": 4.98, "with_it": 5.05}, "d_band_centre_of_the_bonded_atoms_when_clean_eV": 0.62, "largest_move_of_a_slab_atom_Å": 0.09, "wavenumbers_cm-1": "97 116 188 203 287 823", "structure_Å": "F1 0.00 0.00 2.44; Si2 -0.07 -0.21 0.84; Si(s) -0.45 -0.84 -1.97; Nb(s) 0.41 1.59 -1.16; Nb(s) 1.80 -1.26 -0.74; Si(s) -1.97 0.56 -0.40; Si(s) -0.52 -2.48 -0.04"}, "run_times": ["a search for a fragment's poses with the learned potential PET-MAD (89 atoms): 127 s on 16 vCPUs (AMD EPYC).", "relaxations with a learned potential, and not DFT (89 atoms): 6 s on one shared H100.", "rev-vdW-DF2 relaxation of a slab, 3 runs (87 to 89 atoms): 33 to 95 s each on 16 vCPUs (AMD EPYC).", "rev-vdW-DF2 single point on a slab, with a search for lower electronic states, 3 runs (87 to 89 atoms): 16 to 177 s each on 16 vCPUs (AMD EPYC).", "r²SCAN+rVV10 single point on a slab, with a search for lower electronic states, 2 runs (87 to 89 atoms): 125 to 126 s each on 16 vCPUs (AMD EPYC).", "optB88-vdW single point on a slab, with a search for lower electronic states, 2 runs (87 to 89 atoms): 32 to 36 s each on 16 vCPUs (AMD EPYC).", "RPBE single point on a slab, with a search for lower electronic states, 2 runs (87 to 89 atoms): 27 to 31 s each on 16 vCPUs (AMD EPYC).", "rev-vdW-DF2 force constants of an adsorbate by finite differences in the DFT code (89 atoms): 130 s on 16 vCPUs (AMD EPYC)."]}